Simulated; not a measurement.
{"formula": "ZrCoP", "space_group": "Pnma", "property": "relaxed structure and formation energy", "method": {"name": "r²SCAN", "program": "dft", "known_error": "On compounds other than oxides and halides in our tests, it missed measured formation enthalpies by 0.06 eV per atom and volumes by 1.6% on average. Its competing phases and elements may have used any of our builds. Put on one zero, their energies agreed within 0.13 meV per atom in nine of ten, but about one magnetic run in fifty ended in another state."}, "notes": ["A learned potential took the relaxation's first steps, and DFT finished it. No distortion of lower symmetry was looked for, except any that an order of spins or orbitals brings, so the crystal may be unstable against one.", "The hull is built from a list of measured and predicted phases of these elements, in the same method. Most of those were relaxed by a learned potential and then loosely by DFT, which in a few left the potential's cell as it was.", "In our tests the cohesive energies of 22 transition metals missed by 0.4 eV per atom on average, and a compound carries its elements' errors in proportion.", "The states at the Fermi level are averaged over about 0.1 eV.", "The formation energy is relative to ω-Zr (lower in r²SCAN than its usual form), ferromagnetic fcc Co (lower in r²SCAN than its usual form) and black P (measured enthalpies usually start from red P or else from white P, which lies higher).", "r²SCAN puts the magnetic metals Cr, Fe and Co too low in energy beside many of their compounds, so one that has been made can seem unstable, most of all where that element is among its competing phases. In our tests, the formation energies of CoSb, Co₂P, Zr₂Co, HfCo₂, FeGe, FeSi and Cr₃Si lay about 0.1 to 0.2 eV per atom above measured ones, but those of Pt's alloys with Cr or Fe (CrPt₃, FePt, FePt₃ and Fe₃Pt) lay about as far below."], "structure": {"cell": {"a": 6.317, "b": 3.685, "c": 7.109}, "sites": [["Zr", "4c", 0.0174, 0.25, 0.1843], ["Co", "4c", 0.137, 0.25, 0.5605], ["P", "4c", 0.276, 0.25, 0.8889]], "relaxed_in": "r²SCAN", "before_relaxation": {"source": "a calculated one from the Materials Project", "space_group": "Pnma", "cell": {"a": 6.318, "b": 3.683, "c": 7.107}, "sites": [["Zr", "4c", 0.0175, 0.25, 0.1843], ["Co", "4c", 0.1371, 0.25, 0.5606], ["P", "4c", 0.276, 0.25, 0.8887]]}}, "values": {"formation_energy_eV_per_atom": -1.141, "energy_above_hull_meV_per_atom": 0, "cohesive_energy_eV_per_atom": 5.74, "band_gap_eV": 0.0, "states_at_fermi_level_per_eV_per_atom": 0.14, "unenhanced_sommerfeld_coefficient_mJ_per_K2_per_mol_of_atoms": 0.33, "density_g_per_cm3": 7.27, "volume_Å3_per_atom": 13.79, "magnetic_order": "none", "dimensions_of_bonding": 3, "is_polar": false, "nearest_neighbours_Å": {"Co–P": 2.28, "Zr–P": 2.66}, "neighbours": {"Zr": "5 P (3 at 2.66 and 2 at 2.69 Å), 6 Co at 2.76 to 2.99 Å and 4 Zr (2 at 3.21 and 2 at 3.29 Å) [1 more P at 3.40 Å]", "Co": "4 P (2 at 2.28, 1 at 2.31 and 1 at 2.49 Å), 2 Co at 2.67 Å and 6 Zr at 2.76 to 2.99 Å [CoP₄ tetrahedron, angles 102 to 115°]", "P": "4 Co (2 at 2.28, 1 at 2.31 and 1 at 2.49 Å) and 5 Zr (3 at 2.66 and 2 at 2.69 Å)"}, "lowest_mixture_of_other_formulas": [{"formula": "Zr2CoP2", "space_group": "P6_3/mmc", "share_of_atoms": 0.636, "formation_energy_eV_per_atom": -1.284, "structure_is_by_analogy": true}, {"formula": "Zr2Co4P3", "space_group": "P-62m", "share_of_atoms": 0.237, "formation_energy_eV_per_atom": -0.986, "structure_is_from": "the Materials Project"}, {"formula": "Zr6Co23", "space_group": "Fm-3m", "share_of_atoms": 0.127, "formation_energy_eV_per_atom": -0.195, "structure_is_from": "the Materials Project"}], "energy_above_that_mixture_meV_per_atom": -66}, "notes_on_the_results": {"notes": ["Through its 5 P, Zr shares edges with 6 Zr and 6 Co, and corners with 8 Zr (Zr–P–Zr 135 to 137°) and 8 Co. Through its 4 P, Co shares edges with 6 Zr and 2 Co, and corners with 8 Zr and 8 Co (Co–P–Co 108 to 126°).", "Learned potentials relaxed some other structures of this formula and put them higher, and DFT didn't calculate them. The nearest is in space group F-43m, and is estimated to lie about 160 meV per atom higher.", "The relaxed crystal is itself among the listed phases, one from the Materials Project, and the Materials Project or the COD lists a sample in its space group.", "No lower state came from starting with parallel or opposed spins.", "It has no gap, as the valence and conduction bands overlap, by at least 0.25 eV."]}, "run_times": {"relaxation_and_ground_state": ["r²SCAN single point, 9 runs (12 atoms): from 10 s (192 k-points, light settings) to 35 s (192 k-points, spin-polarised, light settings) on 4 vCPUs (AMD EPYC), summing to 3.1 min.", "r²SCAN single point, 3 runs (spin-polarised, light settings): from 10 s (12 atoms, 192 k-points) to 24 s (24 atoms, 112 k-points) on 16 vCPUs (AMD EPYC), summing to 56 s.", "r²SCAN relaxation (12 atoms, 224 k-points, 7 steps): 13 s on 16 vCPUs (AMD EPYC).", "r²SCAN single point with band energies, 2 runs (12 atoms, 270 k-points): 9 s (bands at 246 k-points) and 20 s (bands at 744 k-points) on 16 vCPUs (AMD EPYC).", "r²SCAN single point with band energies (12 atoms, 270 k-points, bands at 18 k-points): 15 s on 4 vCPUs (AMD EPYC).", "Together these used 40 vCPU-minutes."]}}